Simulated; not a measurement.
{"formula": "ZnH2Cl2", "space_group": "P4_2/mmc", "property": "band gap", "method": {"name": "HSE06, without phonons or spin–orbit coupling, but for the values that name the coupling", "program": "dft"}, "values": {"band_gap_eV": 6.21, "gap_type": "direct", "valence_top_at": "Γ", "conduction_bottom_at": "Γ", "least_direct_gap_eV": 6.21, "band_gap_with_spin_orbit_eV": 6.18}, "structure": {"cell": {"a": 3.668, "c": 13.462}, "sites": [["Zn", "2e", 0, 0, 0.25], ["H", "4k", 0.1015, 0.5, 0.5], ["Cl", "4i", 0, 0.5, 0.15]], "relaxed_in": "r²SCAN+rVV10", "starting_structure": "a calculated one from the Alexandria database"}, "ground_state": {"method": "r²SCAN+rVV10", "program": "dft", "energy_above_hull_meV_per_atom": 6, "band_gap_eV": 5.19, "magnetic_order": "none"}, "notes_on_the_results": {"notes": ["The gap with spin–orbit coupling is HSE06's, less the 0.03 eV that the coupling takes from the gap in r²SCAN on this structure.", "The remaining notes are on the crystal's structure and ground state.", "The crystal's relaxation began in space group C2/c with 10 atoms in the primitive cell, and ended within 0.03 Å of the higher symmetry of space group P4_2/mmc."], "on_the_method": {"known_error": "In our tests on 19 halides to which it gave over 6 eV, HSE06 was 2 eV narrower than the measured gap on average."}}, "run_times": {"this_property": ["HSE06 single point with band energies (10 atoms, 36 k-points, bands at 3 k-points): 10 s on 16 vCPUs (AMD EPYC).", "r²SCAN single point, 2 runs (10 atoms): 5 s (50 k-points) and 9 s (196 k-points) on 4 vCPUs (AMD EPYC).", "r²SCAN single point with band energies, 2 runs (10 atoms, 50 k-points): 6 s (bands at 20 k-points) and 8 s (bands at 86 k-points) on 4 vCPUs (AMD EPYC).", "r²SCAN+SOC single point with band energies (10 atoms, 50 k-points, with a search for the band edges over many further k-points): 8 s on 16 vCPUs (AMD EPYC).", "Together these used 6.7 vCPU-minutes.", "Of these, the runs added for a study of the band edges with spin–orbit coupling (methods run: r²SCAN, r²SCAN+SOC) used 4.0 vCPU-minutes.", "A calculation may also rest on runs that weren't added for it."]}}